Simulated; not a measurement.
{"formula": "Ba2Ir3InSn4", "space_group": "P-4m2", "property": "Mössbauer parameters", "of": {"nucleus": "119Sn"}, "method": {"name": "r²SCAN", "program": "dft", "known_error": "In our tests its isomer shifts missed 27 measured ones by 0.12 mm/s on average, and its splittings were typically a quarter off, and too large for tin(II)."}, "notes": ["The parameters are for atoms at rest. Velocities are for the γ ray of 23.87 keV. The splitting has the sign of eQVzz, for the excited level's tabulated quadrupole moment Q of −132 mb (Stone, IAEA, INDC(NDS)-0833, 2021). A site's number counts its element's sites in the structure's order.", "The isomer shift is against CaSnO₃ or SnO₂, from the density at the nucleus by a straight line that is fitted to the measured shifts of 27 sites. How well it ranks similar crystals hasn't been tested.", "Spin–orbit coupling is left out, which can move the gradients at and beside Ir, In and Sn. In our tests it moved some heavy elements' by next to nothing, and Bi's in Bi₂Se₃ by over half.", "Where the asymmetry is near 1, the signs and Vzz's axis say little."], "structure": {"cell": {"a": 4.689, "c": 11.197}, "sites": [["Ba", "2g", 0, 0.5, 0.2546], ["Ir", "1a", 0, 0, 0], ["Ir", "2g", 0, 0.5, 0.6188], ["In", "1b", 0.5, 0.5, 0], ["Sn", "1c", 0.5, 0.5, 0.5], ["Sn", "1d", 0, 0, 0.5], ["Sn", "2g", 0, 0.5, 0.8569]], "relaxed_in": "r²SCAN", "starting_structure": "a calculated one from the Alexandria database"}, "values": {"sites": {"Sn1": {"isomer_shift_mm_per_s": 1.7, "quadrupole_splitting_mm_per_s": 0.49, "Vzz_1e21_V_per_m2": -5.87, "asymmetry": 0, "Vzz_axis": "along c"}, "Sn2": {"isomer_shift_mm_per_s": 1.74, "quadrupole_splitting_mm_per_s": 0.45, "Vzz_1e21_V_per_m2": -5.44, "asymmetry": 0, "Vzz_axis": "along c"}, "Sn3": {"isomer_shift_mm_per_s": 1.83, "quadrupole_splitting_mm_per_s": 0.39, "Vzz_1e21_V_per_m2": -4.19, "asymmetry": 0.93, "Vzz_axis": "along c (towards a neighbouring Ir)"}}, "mean_isomer_shift_mm_per_s": 1.77}, "ground_state": {"method": "r²SCAN", "program": "dft", "energy_above_hull_meV_per_atom": 103, "magnetic_order": "none"}, "notes_on_the_results": {"notes": ["By Löwdin's projections, Sn1's valence shell holds 1.35 s and 2.59 p electrons, of which the p orbital along the axis of Vzz holds 0.93 electrons, and the two across it 0.83 each on average; Sn2's valence shell holds 1.37 s and 2.57 p electrons, of which the p orbital along the axis of Vzz holds 0.92 electrons, and the two across it 0.83 each on average; Sn3's valence shell holds 1.30 s and 2.69 p electrons, of which the p orbital along the axis of Vzz holds 0.90 electrons, and the two across it 0.90 each on average. These counts move charge from anions to cations, so they compare only between sites with like neighbours, and to about 0.03 electron. In our tests an imbalance of under 0.2 electron followed the gradient poorly. In a few test crystals an s electron was worth about +3.6 mm/s of shift, and a p electron −0.4."]}, "run_times": {"this_property": ["r²SCAN single point with electric field gradients, 2 runs (10 atoms): 15 s (768 k-points) and 17 s (1,620 k-points) on 16 vCPUs (AMD EPYC).", "r²SCAN single point (10 atoms, 384 k-points): 91 s on 4 vCPUs (Intel Xeon).", "Together these used 15 vCPU-minutes."]}}